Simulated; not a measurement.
{"formula": "LiPdH", "space_group": "P4/mmm", "property": "plasma frequency and Fermi velocity", "method": {"name": "r²SCAN", "program": "The DFT code and BoltzTraP2 26.3.1", "known_error": "In our tests on 28 metals, its plasma frequencies missed the measured ones by 13% in the median and were mostly too high, most of all in the magnets Fe and FeSn, at 1.7 and 2.6 times the measured."}, "notes": ["BoltzTraP2 interpolated the bands from 581 irreducible k-points. The sums over the Fermi surface are at 300 K, without spin–orbit coupling. The plasma frequency is Drude's, unscreened. All electrons are taken to have one mean free path λ, which isn't calculated. Correlations that make electrons heavier are left out."], "values": {"plasma_frequency_eV": 5.86, "rms_fermi_velocity_1e5_m_per_s": 9.75, "resistivity_times_mean_free_path_1e-16_ohm_m2": 14.8, "lowest_plasma_frequency_eV": 5.45, "highest_plasma_frequency_eV": 6.06, "resistivity_times_mean_free_path_along_best_axis_1e-16_ohm_m2": 14.6, "resistivity_times_mean_free_path_along_worst_axis_1e-16_ohm_m2": 14.9}, "structure": {"cell": {"a": 2.776, "c": 3.928}, "sites": [["Li", "1a", 0, 0, 0], ["Pd", "1d", 0.5, 0.5, 0.5], ["H", "1b", 0, 0, 0.5]], "relaxed_in": "r²SCAN", "starting_structure": "a calculated one from the Materials Project"}, "ground_state": {"method": "r²SCAN", "program": "dft", "energy_above_hull_meV_per_atom": 17, "magnetic_order": "none"}, "notes_on_the_results": {"notes": ["The plasma frequency is 6.06 eV in the ab plane and 5.45 along c, with a root mean square of 5.86. On their own k-mesh, these sums have 0.14 states per eV and atom at the Fermi level.", "The resistivity times λ is 14.9 × 10⁻¹⁶ Ω m² in the ab plane and 14.6 along c, with a harmonic mean of 14.8.", "The remaining notes are on the crystal's structure and ground state.", "The crystal lies 17 meV per atom above another structure of this formula, one from our own calculations in space group P4/mmm too but with its atoms arranged differently."]}, "run_times": {"this_property": ["r²SCAN single point with band energies, 3 runs (3 atoms, 1,372 k-points): from 4 s (bands at 224 k-points) to 7 s (bands at 320 k-points) on 4 vCPUs (AMD EPYC), summing to 18 s.", "BoltzTraP2, band interpolation and Boltzmann transport, 2 runs (3 atoms, 2 bands): 7 s (224 irreducible k-points) and 7 s (581 irreducible k-points) on 4 vCPUs (AMD EPYC).", "Together these used 2.1 vCPU-minutes."]}}